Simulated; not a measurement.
{"material": "amorphous SiO₂/largely crystalline HfO₂ with an oxide layer of 50% Ra and 50% Yb", "family": "dipole layers between amorphous silica and largely crystalline hafnia", "design": {"dopant": "Yb", "codopant": "Ra", "share": 50}, "added_cations_1e14_per_cm2": {"Ra": 3.63, "Yb": 3.63}, "method": "Learned potentials made this structure. NEP89 quenched the two films, and PET-MAD relaxed them, and then, with every mass set to 25 u, melted the middle of the stack at 5000 K, held it at 3200 K for 4.5 ps, cooled it to 1400 K in 9 ps and then to 100 K, and relaxed it. r²SCAN in VASP at 420 eV (PAW, Γ point, dipole correction) then relaxed it for up to 12 steps, towards 0.12 eV/Å. Atoms tagged 0 stayed where the potentials put them, and those tagged 2 moved as one body. A threshold shift is the vacuum step of a blank, which is the same stack with a layer of HfO₂, less this stack's. The learned potential is poor for open 4f shells, so it melted Lu in place of Yb, and only the DFT relaxation tells the two apart. There Yb is trivalent, with its 4f electrons held in the core, so their levels are left out of the gap. Our DFT code has no PAW file of Eu, Gd or Yb with 4f in the core, so VASP calculated these cells. The undoped ones are our DFT code's.", "check_against_measurements": "This method missed its check: for six elements, differences between mean shifts were 0.32 V off, where 0.25 was allowed and predicting no change gives 0.44. That supports a large change's direction, and not its size. The other quantities are unchecked. No measured shift was compared for Ra. No measured shift was compared for Yb.", "limits": "There is no silicon channel, gate metal or fixed charge, and the layer was put at the interface by hand. The potentials have no explicit long-range electrostatics. PET-MAD's energies favour large dipoles more than r²SCAN's do, so it probably exaggerates differences between layers. The slab's free faces can set its gap. The melt's height is fixed by an assumed volume for each oxide, which the added thickness mostly repeats.", "note": "This is one small glass. Its step scatters from glass to glass by 0.6 to 1.2 V, depending on the layer, so only the mean of many is a prediction. A state's shares are of its weight inside VASP's PAW spheres, and another division would give other shares.", "zero_of_the_shifts": "The blank only adds HfO₂ to HfO₂, which should shift nothing, yet its vacuum step lies 0.26 ± 0.05 V from that of the stack with no layer, for an unknown cause. So the zero of these shifts is unsure by about that much, and those from the blank were mostly more negative than the measured ones.", "threshold_shift_of_all_cells_V": {"mean": -0.791, "standard_error": 0.085, "cells": 128, "mean_from_the_stack_with_no_layer": -0.526}, "r2SCAN": {"vacuum_step_hafnia_less_silica_eV": 0.714, "slab_gap_eV": 3.195, "highest_filled_state_shares": {"Si": 0.0, "O": 0.91, "Hf": 0.08, "Yb": 0.0, "Ra": 0.0}, "lowest_empty_state_shares": {"Si": 0.36, "O": 0.51, "Hf": 0.01, "Yb": 0.09, "Ra": 0.04}, "threshold_shift_V": -2.497, "largest_force_left_eV_per_angstrom": 0.31, "dopants": {"Ra": {"effective_coordination_number": 5.42, "oxygen_bond_angstrom": 2.779, "share_of_its_oxygens_on_Si": 0.15, "share_of_its_oxygens_on_Hf": 0.8}, "Yb": {"effective_coordination_number": 4.82, "oxygen_bond_angstrom": 2.163, "share_of_its_oxygens_on_Si": 0.38, "share_of_its_oxygens_on_Hf": 0.56}}, "Si_O_Si_bridges": 45, "oxygens_on_one_Si": 6, "O_O_bonds": 0}, "structure_from_the_learned_potentials": {"cell_angstrom": [10.5, 10.5, 30.0], "elements": "Si Si Si O O Si O Si O O O O O Si O Si O Si O O O Si O O Si O O O O O Si Si Si O Si Si O Si O O O O Si O Si O O O O O Si Si O O O Si Si O O O Si O O Si O O O O O O O O O O Hf O Hf Hf Hf O O Hf O O O O O O Hf Hf O Hf Hf O O Hf Hf O O Hf Hf Hf O O O Hf O Hf O Hf Hf O O O O O Hf O O Hf O O O O O O O O O O Hf O O O O O Hf O O Hf O O O Hf O Yb Ra O O Ra O O Ra Ra O O O O Yb Yb O Yb", "tags": "011111111000010101011101111100100011001111100111110000000001000010010111211122221121122112212122121221212111221211121122111121211211222121222221111111111111111111", "positions_angstrom": [[6.223, 4.49, 6.733], [5.531, 4.292, 9.61], [8.879, 2.438, 11.155], [2.579, 3.223, 10.935], [9.76, 1.797, 12.412], [8.814, 8.102, 12.0], [7.503, 7.497, 11.141], [0.508, 0.722, 12.687], [8.913, 7.117, 13.235], [4.187, 0.811, 6.082], [7.568, 8.087, 6.184], [6.368, 3.982, 8.261], [7.666, 4.291, 5.985], [5.199, 7.963, 14.119], [9.73, 7.758, 7.665], [3.176, 1.893, 11.627], [4.166, 2.169, 8.276], [5.797, 2.704, 12.341], [9.373, 4.705, 7.919], [7.935, 3.454, 11.97], [1.996, 1.357, 12.603], [3.483, 7.317, 11.602], [4.89, 8.663, 6.537], [0.26, 0.129, 14.157], [6.843, 10.158, 12.39], [6.281, 5.593, 10.28], [8.397, 9.636, 12.466], [6.498, 9.98, 10.813], [3.679, 10.112, 8.376], [10.27, 10.38, 7.393], [7.401, 0.055, 9.57], [9.988, 9.17, 8.406], [6.169, 7.696, 6.993], [6.127, 0.39, 8.558], [6.25, 7.23, 10.106], [2.607, 4.664, 10.201], [9.416, 6.224, 5.635], [9.2, 7.764, 6.13], [9.814, 3.371, 10.281], [1.198, 4.864, 9.416], [3.906, 7.49, 13.164], [0.517, 10.302, 11.36], [0.931, 8.906, 10.666], [8.571, 9.499, 9.084], [10.389, 3.931, 8.932], [4.801, 7.645, 10.707], [8.17, 1.368, 10.167], [5.651, 3.116, 10.745], [10.131, 7.988, 11.044], [6.725, 1.288, 12.727], [9.216, 4.729, 6.289], [3.746, 9.859, 6.756], [6.428, 7.874, 8.616], [5.076, 3.48, 6.127], [2.205, 9.547, 6.215], [0.645, 10.102, 6.059], [0.906, 2.618, 6.39], [0.977, 9.071, 9.027], [0.717, 1.18, 5.587], [3.984, 4.71, 9.308], [3.995, 2.358, 6.656], [5.842, 6.102, 6.694], [2.51, 2.918, 6.264], [4.596, 0.791, 9.039], [3.941, 0.92, 10.544], [0.59, 2.769, 8.01], [10.373, 3.712, 5.713], [2.327, 8.39, 11.253], [10.183, 8.895, 5.364], [6.166, 6.645, 14.281], [4.311, 2.168, 12.743], [2.854, 5.848, 11.312], [9.8, 4.611, 22.814], [8.135, 3.277, 20.902], [6.492, 2.068, 20.574], [4.63, 1.024, 20.872], [1.052, 0.476, 23.107], [6.3, 8.384, 24.203], [2.796, 3.138, 24.206], [6.3, 9.858, 22.814], [1.084, 0.686, 20.977], [9.826, 2.103, 20.502], [6.3, 1.886, 22.621], [9.733, 8.618, 18.783], [6.003, 3.679, 19.571], [4.548, 1.841, 24.579], [1.05, 1.846, 24.579], [1.035, 8.476, 20.591], [2.65, 2.031, 20.469], [9.8, 3.14, 24.206], [2.802, 9.861, 22.82], [7.88, 2.152, 17.248], [6.297, 3.137, 24.205], [6.59, 2.401, 15.681], [1.05, 7.094, 24.579], [9.803, 8.389, 24.208], [1.087, 9.867, 19.152], [2.8, 1.888, 22.62], [5.938, 9.214, 13.312], [4.55, 0.474, 23.105], [4.548, 5.723, 23.099], [8.203, 9.965, 19.229], [6.303, 7.135, 22.617], [6.33, 6.188, 18.87], [8.046, 1.842, 24.577], [9.828, 7.229, 20.438], [3.414, 3.285, 19.112], [0.017, 0.609, 16.121], [8.051, 7.091, 24.572], [1.049, 5.728, 23.103], [6.354, 7.444, 20.488], [1.046, 4.288, 24.632], [4.471, 4.623, 16.849], [1.019, 9.635, 17.034], [0.97, 3.173, 20.26], [4.549, 4.282, 24.627], [7.872, 4.696, 19.342], [1.033, 6.029, 20.959], [9.806, 1.89, 22.622], [2.801, 8.387, 24.206], [2.881, 8.665, 18.83], [8.566, 0.035, 16.981], [8.117, 8.498, 20.706], [6.742, 1.136, 18.723], [8.048, 4.284, 24.628], [7.995, 5.994, 20.977], [9.802, 9.861, 22.819], [4.473, 5.879, 20.863], [8.062, 0.681, 20.927], [6.299, 4.608, 22.814], [2.744, 7.221, 20.46], [2.74, 0.701, 18.941], [4.552, 7.089, 24.572], [2.799, 7.138, 22.619], [9.811, 7.14, 22.62], [8.206, 4.702, 14.58], [8.049, 5.723, 23.101], [2.825, 6.08, 18.732], [2.797, 4.61, 22.817], [8.05, 0.473, 23.106], [4.552, 9.531, 24.631], [8.049, 9.533, 24.631], [1.052, 9.536, 24.636], [4.521, 4.946, 18.896], [9.969, 0.685, 19.043], [6.208, 4.585, 15.648], [2.583, 7.6, 16.508], [9.305, 2.266, 15.805], [4.569, 8.437, 20.793], [0.808, 4.257, 17.913], [9.429, 5.978, 18.807], [6.432, 8.939, 18.854], [3.794, 1.846, 16.47], [8.282, 7.616, 16.658], [4.71, 8.491, 15.533], [6.005, 3.872, 13.431], [1.341, 1.974, 16.502], [7.473, 4.277, 17.302], [4.557, 9.906, 19.378], [8.153, 2.683, 14.13], [9.114, 3.055, 18.688], [7.477, 5.568, 12.846]]}, "structure_after_r2SCAN": {"cell_angstrom": [10.5, 10.5, 30.0], "elements": "Si Si Si O O Si O Si O O O O O Si O Si O Si O O O Si O O Si O O O O O Si Si Si O Si Si O Si O O O O Si O Si O O O O O Si Si O O O Si Si O O O Si O O Si O O O O O O O O O O Hf O Hf Hf Hf O O Hf O O O O O O Hf Hf O Hf Hf O O Hf Hf O O Hf Hf Hf O O O Hf O Hf O Hf Hf O O O O O Hf O O Hf O O O O O O O O O O Hf O O O O O Hf O O Hf O O O Hf O Yb Ra O O Ra O O Ra Ra O O O O Yb Yb O Yb", "tags": "011111111000010101011101111100100011001111100111110000000001000010010111211122221121122112212122121221212111221211121122111121211211222121222221111111111111111111", "positions_angstrom": [[6.223, 4.49, 6.733], [5.52, 4.288, 9.605], [8.87, 2.4, 11.11], [2.629, 3.23, 10.932], [9.793, 1.769, 12.334], [8.841, 8.055, 11.988], [7.537, 7.473, 11.104], [0.549, 0.683, 12.64], [8.971, 7.046, 13.192], [4.187, 0.811, 6.082], [7.568, 8.087, 6.184], [6.368, 3.982, 8.261], [7.666, 4.291, 5.985], [5.236, 7.947, 14.114], [9.73, 7.758, 7.665], [3.23, 1.894, 11.63], [4.166, 2.169, 8.276], [5.898, 2.703, 12.293], [9.373, 4.705, 7.919], [7.844, 3.353, 11.906], [2.015, 1.361, 12.546], [3.508, 7.317, 11.611], [4.89, 8.663, 6.537], [0.309, -0.006, 14.046], [6.858, 10.119, 12.368], [6.269, 5.588, 10.261], [8.41, 9.584, 12.436], [6.514, 9.949, 10.786], [3.679, 10.112, 8.376], [10.27, 10.38, 7.393], [7.398, 0.04, 9.556], [9.988, 9.17, 8.406], [6.169, 7.696, 6.993], [6.127, 0.39, 8.558], [6.258, 7.227, 10.114], [2.625, 4.663, 10.193], [9.416, 6.224, 5.635], [9.2, 7.764, 6.13], [9.771, 3.4, 10.268], [1.205, 4.844, 9.408], [3.933, 7.447, 13.165], [0.534, 10.312, 11.279], [0.957, 8.894, 10.661], [8.571, 9.499, 9.084], [10.389, 3.931, 8.932], [4.811, 7.65, 10.693], [8.197, 1.354, 10.085], [5.638, 3.082, 10.681], [10.155, 7.974, 11.021], [6.789, 1.244, 12.664], [9.216, 4.729, 6.289], [3.746, 9.859, 6.756], [6.428, 7.874, 8.616], [5.076, 3.48, 6.127], [2.205, 9.547, 6.215], [0.645, 10.102, 6.059], [0.906, 2.618, 6.39], [0.977, 9.071, 9.027], [0.717, 1.18, 5.587], [3.98, 4.713, 9.26], [3.995, 2.358, 6.656], [5.842, 6.102, 6.694], [2.51, 2.918, 6.264], [4.596, 0.791, 9.039], [3.937, 0.902, 10.523], [0.59, 2.769, 8.01], [10.373, 3.712, 5.713], [2.349, 8.386, 11.248], [10.183, 8.895, 5.364], [6.212, 6.636, 14.231], [4.405, 2.123, 12.699], [2.869, 5.857, 11.277], [10.056, 4.168, 22.568], [8.397, 2.83, 20.7], [6.725, 1.643, 20.363], [4.878, 0.576, 20.652], [1.307, 0.034, 22.861], [6.556, 7.942, 23.958], [3.052, 2.695, 23.96], [6.556, 9.416, 22.569], [1.328, 0.221, 20.741], [10.064, 1.655, 20.262], [6.555, 1.443, 22.376], [9.982, 8.198, 18.575], [6.229, 3.316, 19.512], [4.804, 1.399, 24.333], [1.305, 1.404, 24.333], [1.268, 8.041, 20.366], [2.892, 1.573, 20.255], [10.055, 2.697, 23.961], [3.057, 9.418, 22.575], [7.993, 1.775, 17.082], [6.552, 2.694, 23.96], [6.73, 2.118, 15.462], [1.305, 6.652, 24.334], [10.058, 7.946, 23.962], [1.353, 9.429, 18.926], [3.056, 1.446, 22.375], [5.918, 9.188, 13.245], [4.805, 0.032, 22.86], [4.803, 5.28, 22.854], [8.474, 9.537, 18.98], [6.558, 6.692, 22.371], [6.563, 5.79, 18.66], [8.301, 1.399, 24.332], [10.082, 6.795, 20.208], [3.668, 2.877, 18.969], [0.177, 0.282, 16.095], [8.306, 6.649, 24.327], [1.304, 5.285, 22.858], [6.615, 7.036, 20.279], [1.301, 3.846, 24.387], [4.555, 4.306, 16.71], [1.24, 9.261, 16.808], [1.21, 2.696, 20.092], [4.804, 3.84, 24.382], [8.112, 4.255, 19.168], [1.275, 5.605, 20.72], [10.061, 1.448, 22.377], [3.056, 7.944, 23.96], [3.112, 8.261, 18.647], [8.707, -0.278, 16.846], [8.371, 8.07, 20.474], [6.843, 0.745, 18.504], [8.304, 3.841, 24.383], [8.236, 5.566, 20.762], [10.058, 9.418, 22.574], [4.731, 5.475, 20.67], [8.322, 0.251, 20.656], [6.554, 4.166, 22.568], [2.992, 6.839, 20.253], [2.993, 0.282, 18.721], [4.807, 6.647, 24.327], [3.054, 6.695, 22.374], [10.066, 6.698, 22.374], [8.264, 4.566, 14.488], [8.304, 5.28, 22.856], [3.1, 5.694, 18.592], [3.052, 4.168, 22.572], [8.305, 0.03, 22.86], [4.807, 9.089, 24.385], [8.304, 9.09, 24.386], [1.308, 9.094, 24.39], [4.755, 4.543, 18.763], [10.264, 0.271, 18.752], [6.251, 4.239, 15.573], [2.747, 7.133, 16.345], [9.434, 1.935, 15.662], [4.852, 8.035, 20.544], [1.171, 3.888, 17.824], [9.635, 5.541, 18.597], [6.724, 8.51, 18.608], [3.986, 1.363, 16.41], [8.3, 7.061, 16.622], [4.742, 8.508, 15.509], [5.967, 3.921, 13.344], [1.51, 1.622, 16.388], [7.534, 3.854, 17.186], [4.834, 9.488, 19.104], [8.332, 2.537, 14.08], [9.284, 2.6, 18.466], [7.49, 5.52, 12.875]]}, "run_times": ["melt and quench of 2 cells with the learned potential PET-MAD, 64 runs (162 atoms): 2,057 to 6,083 s each on 4 vCPUs (AMD EPYC, Intel Xeon).", "r²SCAN relaxation in VASP, 128 runs (162 atoms): 1,213 to 7,098 s each on 16 vCPUs (AMD EPYC, Intel Xeon).", "HSE06 single point in VASP, 4 runs (162 atoms): 1,849 to 2,240 s each on 16 vCPUs (AMD EPYC, Intel Xeon)."]}